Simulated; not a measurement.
{"formula": "MgMoTeO6", "space_group": "P2_12_12", "property": "infrared spectrum", "method": {"name": "r²SCAN+rVV10, from the harmonic vibrations at Γ and the Born charges, with the response to a field in r²SCAN", "program": "dft", "known_error": "In our tests of r²SCAN on 200 measured infrared and Raman lines of 41 crystals, half of the frequencies were within 1.6% and nine in ten within 7%, soft ones worst, but no intensity was compared with a measurement."}, "notes": ["By symmetry, the optical modes are 12A, seen in Raman spectra alone; and 11B1 + 14B2 + 14B3, seen in both Raman and infrared spectra.", "Only a few kinds of bond are examined in naming a mode's motion, so it may also stretch others.", "The lines are at their harmonic, transverse frequencies. Stability away from Γ wasn't calculated. Intensities are areas, averaged over directions and for a mole of the formula as it's written. A relative one has the largest as 100, and is null where symmetry forbids the line. Brackets give the direction of the field that is absorbed. Only the main shares of the kinetic energy are given.", "The values leave out spin–orbit coupling.", "The remaining notes are on the crystal's structure and ground state.", "In a wide-gap oxide of Ti, V, Nb, Ta, Mo or W, the gap in r²SCAN+rVV10 is typically 0 to 15% below the measured edge of absorption, by our tests."], "structure": {"cell": {"a": 5.02, "b": 5.255, "c": 8.816}, "sites": [["Mg", "2a", 0, 0, 0.0317], ["Mo", "2b", 0, 0.5, 0.6889], ["Te", "2b", 0, 0.5, 0.2465], ["O", "4c", 0.1492, 0.2831, 0.5721], ["O", "4c", 0.2233, 0.671, 0.1065], ["O", "4c", 0.2346, 0.1733, 0.2068]], "relaxed_in": "r²SCAN+rVV10", "starting_structure": "a measured one from the Crystallography Open Database"}, "values": {"infrared_active_lines": 39, "strongest_line_cm-1": 682, "its_intensity_km_per_mol": 1280, "total_intensity_km_per_mol": 8414, "highest_polar_longitudinal_frequency_cm-1": 986, "lines": [{"frequency_cm-1": 60, "symmetry": "B3 (∥ a)", "relative_intensity": 0, "raman_active": true, "kinetic_energy": "Mo 46%, Te 27%, O 26%"}, {"frequency_cm-1": 77, "symmetry": "B2 (∥ b)", "relative_intensity": 1, "raman_active": true, "kinetic_energy": "Te 57%, O 26%, Mo 18%"}, {"frequency_cm-1": 97, "symmetry": "B2 (∥ b)", "relative_intensity": 0, "raman_active": true, "kinetic_energy": "Mo 43%, O 42%"}, {"frequency_cm-1": 109, "symmetry": "B3 (∥ a)", "relative_intensity": 2, "raman_active": true, "kinetic_energy": "O 44%, Te 35%, Mo 19%"}, {"frequency_cm-1": 112, "symmetry": "A", "relative_intensity": null, "raman_active": true, "kinetic_energy": "Mo 71%, O 27%"}, {"frequency_cm-1": 129, "symmetry": "B3 (∥ a)", "relative_intensity": 3, "raman_active": true, "kinetic_energy": "O 67%, Te 27%"}, {"frequency_cm-1": 141, "symmetry": "B2 (∥ b)", "relative_intensity": 13, "raman_active": true, "kinetic_energy": "O 76%"}, {"frequency_cm-1": 143, "symmetry": "B1 (∥ c)", "relative_intensity": 1, "raman_active": true, "kinetic_energy": "Mo 42%, Te 33%, O 21%"}, {"frequency_cm-1": 146, "symmetry": "A", "relative_intensity": null, "raman_active": true, "kinetic_energy": "O 73%, Te 27%"}, {"frequency_cm-1": 150, "symmetry": "A", "relative_intensity": null, "raman_active": true, "kinetic_energy": "Te 59%, O 39%"}, {"frequency_cm-1": 163, "symmetry": "B3 (∥ a)", "relative_intensity": 1, "raman_active": true, "kinetic_energy": "O 89%"}, {"frequency_cm-1": 178, "symmetry": "B2 (∥ b)", "relative_intensity": 2, "raman_active": true, "kinetic_energy": "O 46%, Te 26%, Mg 22%"}, {"frequency_cm-1": 193, "symmetry": "B2 (∥ b)", "relative_intensity": 0, "raman_active": true, "kinetic_energy": "O 78%, Mo 16%"}, {"frequency_cm-1": 202, "symmetry": "B3 (∥ a)", "relative_intensity": 17, "raman_active": true, "kinetic_energy": "O 55%, Te 22%, Mg 18%"}, {"frequency_cm-1": 205, "symmetry": "B1 (∥ c)", "relative_intensity": 1, "raman_active": true, "kinetic_energy": "O 98%"}, {"frequency_cm-1": 222, "symmetry": "B3 (∥ a)", "relative_intensity": 0, "raman_active": true, "kinetic_energy": "O 45%, Mg 32%, Te 18%"}, {"frequency_cm-1": 226, "symmetry": "B2 (∥ b)", "relative_intensity": 32, "raman_active": true, "kinetic_energy": "O 39%, Te 33%, Mg 25%"}, {"frequency_cm-1": 253, "symmetry": "B3 (∥ a)", "relative_intensity": 27, "raman_active": true, "kinetic_energy": "O 45%, Mg 33%"}, {"frequency_cm-1": 260, "symmetry": "A", "relative_intensity": null, "raman_active": true, "kinetic_energy": "O 51%, Mg 47%"}, {"frequency_cm-1": 279, "symmetry": "B2 (∥ b)", "relative_intensity": 54, "raman_active": true, "kinetic_energy": "Mg 46%, O 42%"}, {"frequency_cm-1": 301, "symmetry": "B1 (∥ c)", "relative_intensity": 11, "raman_active": true, "kinetic_energy": "O 92%"}, {"frequency_cm-1": 309, "symmetry": "B3 (∥ a)", "relative_intensity": 2, "raman_active": true, "kinetic_energy": "O 71%, Mg 20%"}, {"frequency_cm-1": 309, "symmetry": "A", "relative_intensity": null, "raman_active": true, "kinetic_energy": "O 83%"}, {"frequency_cm-1": 310, "symmetry": "B1 (∥ c)", "relative_intensity": 0, "raman_active": true, "kinetic_energy": "O 59%, Mg 26%"}, {"frequency_cm-1": 313, "symmetry": "B2 (∥ b)", "relative_intensity": 9, "raman_active": true, "kinetic_energy": "O 62%, Mg 30%"}, {"frequency_cm-1": 318, "symmetry": "A", "relative_intensity": null, "raman_active": true, "kinetic_energy": "O 65%, Mg 32%"}, {"frequency_cm-1": 325, "symmetry": "B3 (∥ a)", "relative_intensity": 14, "raman_active": true, "kinetic_energy": "Mg 65%, O 23%"}, {"frequency_cm-1": 338, "symmetry": "B2 (∥ b)", "relative_intensity": 2, "raman_active": true, "kinetic_energy": "O 64%, Mg 31%"}, {"frequency_cm-1": 355, "symmetry": "B1 (∥ c)", "relative_intensity": 13, "raman_active": true, "kinetic_energy": "O 65%, Mg 30%"}, {"frequency_cm-1": 362, "symmetry": "B3 (∥ a)", "relative_intensity": 28, "raman_active": true, "kinetic_energy": "O 79%, Mo 20%"}, {"frequency_cm-1": 370, "symmetry": "B2 (∥ b)", "relative_intensity": 26, "raman_active": true, "kinetic_energy": "O 80%"}, {"frequency_cm-1": 374, "symmetry": "A", "relative_intensity": null, "raman_active": true, "kinetic_energy": "O 92%"}, {"frequency_cm-1": 387, "symmetry": "A", "relative_intensity": null, "raman_active": true, "kinetic_energy": "O 98%"}, {"frequency_cm-1": 405, "symmetry": "B1 (∥ c)", "relative_intensity": 3, "raman_active": true, "kinetic_energy": "O 96%"}, {"frequency_cm-1": 415, "symmetry": "B1 (∥ c)", "relative_intensity": 12, "raman_active": true, "kinetic_energy": "O 68%, Mg 28%"}, {"frequency_cm-1": 434, "symmetry": "B2 (∥ b)", "relative_intensity": 25, "raman_active": true, "kinetic_energy": "O 66%, Mg 22%"}, {"frequency_cm-1": 450, "symmetry": "B3 (∥ a)", "relative_intensity": 25, "raman_active": true, "kinetic_energy": "O 77%, Mg 16%"}, {"frequency_cm-1": 487, "symmetry": "A", "relative_intensity": null, "raman_active": true, "kinetic_energy": "O 97%"}, {"frequency_cm-1": 507, "symmetry": "B1 (∥ c)", "relative_intensity": 0, "raman_active": true, "kinetic_energy": "O 99%"}, {"frequency_cm-1": 637, "symmetry": "B2 (∥ b)", "relative_intensity": 12, "raman_active": true, "kinetic_energy": "O 82%", "motion": "stretches Mo–O"}, {"frequency_cm-1": 663, "symmetry": "B3 (∥ a)", "relative_intensity": 12, "raman_active": true, "kinetic_energy": "O 85%", "motion": "stretches Mo–O"}, {"frequency_cm-1": 677, "symmetry": "B1 (∥ c)", "relative_intensity": 66, "raman_active": true, "kinetic_energy": "O 90%"}, {"frequency_cm-1": 682, "symmetry": "B3 (∥ a)", "relative_intensity": 100, "raman_active": true, "kinetic_energy": "O 86%"}, {"frequency_cm-1": 701, "symmetry": "B2 (∥ b)", "relative_intensity": 59, "raman_active": true, "kinetic_energy": "O 89%"}, {"frequency_cm-1": 730, "symmetry": "A", "relative_intensity": null, "raman_active": true, "kinetic_energy": "O 92%"}, {"frequency_cm-1": 791, "symmetry": "A", "relative_intensity": null, "raman_active": true, "kinetic_energy": "O 91%", "motion": "stretches Mo–O"}, {"frequency_cm-1": 792, "symmetry": "B1 (∥ c)", "relative_intensity": 3, "raman_active": true, "kinetic_energy": "O 92%", "motion": "stretches Mo–O"}, {"frequency_cm-1": 908, "symmetry": "B2 (∥ b)", "relative_intensity": 48, "raman_active": true, "kinetic_energy": "O 81%, Mo 19%", "motion": "stretches Mo–O"}, {"frequency_cm-1": 920, "symmetry": "B3 (∥ a)", "relative_intensity": 23, "raman_active": true, "kinetic_energy": "O 81%, Mo 19%", "motion": "stretches Mo–O"}, {"frequency_cm-1": 973, "symmetry": "B1 (∥ c)", "relative_intensity": 11, "raman_active": true, "kinetic_energy": "O 92%", "motion": "stretches Mo–O"}, {"frequency_cm-1": 979, "symmetry": "A", "relative_intensity": null, "raman_active": true, "kinetic_energy": "O 90%", "motion": "stretches Mo–O"}]}, "ground_state": {"method": "r²SCAN+rVV10", "program": "dft", "energy_above_hull_meV_per_atom": 11, "magnetic_order": "none"}, "notes_on_the_results": {"notes": ["The Born charges, as means over directions and each element's atoms, are 2.34 for Mg, 4.84 for Mo, 4.68 for Te and −1.98 for O. A line's dipole needn't follow from the mean Born charges, since their principal values run from 3.48 to 6.00 for Mo, from 2.82 to 6.95 for Te and from −5.32 to −0.54 for O."]}, "run_times": {"this_property": ["r²SCAN+rVV10 finite-difference Γ-point phonons with their ground state (18 atoms, 48 k-points): 95 s on 16 vCPUs (AMD EPYC).", "r²SCAN DFPT permittivity and Born charges with their ground state (18 atoms, 48 k-points, further k-points of its own for the field's response): 19 s on 16 vCPUs (AMD EPYC).", "Together these used 30 vCPU-minutes."]}}